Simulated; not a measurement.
{"formula": "Ba3Ga4Sn4", "space_group": "Immm", "property": "Mössbauer parameters", "of": {"nucleus": "119Sn"}, "method": {"name": "r²SCAN", "program": "dft", "known_error": "In our tests its isomer shifts missed 27 measured ones by 0.12 mm/s on average, and its splittings were typically a quarter off, and too large for tin(II)."}, "notes": ["The parameters are for atoms at rest. Velocities are for the γ ray of 23.87 keV. The splitting has the sign of eQVzz, for the excited level's tabulated quadrupole moment Q of −132 mb (Stone, IAEA, INDC(NDS)-0833, 2021). A site's number counts its element's sites in the structure's order.", "The isomer shift is against CaSnO₃ or SnO₂, from the density at the nucleus by a straight line that is fitted to the measured shifts of 27 sites. How well it ranks similar crystals hasn't been tested.", "Spin–orbit coupling is left out, which can move the gradients at and beside Sn. In our tests it moved some heavy elements' by next to nothing, and Bi's in Bi₂Se₃ by over half."], "values": {"sites": {"Sn1": {"isomer_shift_mm_per_s": 2.4, "quadrupole_splitting_mm_per_s": 1.37, "Vzz_1e21_V_per_m2": -15.2, "asymmetry": 0.74, "Vzz_axis": "along c"}, "Sn2": {"isomer_shift_mm_per_s": 1.87, "quadrupole_splitting_mm_per_s": 1.29, "Vzz_1e21_V_per_m2": -15.5, "asymmetry": 0.03, "Vzz_axis": "along b"}}, "mean_isomer_shift_mm_per_s": 2.13}, "structure": {"cell": {"a": 4.675, "b": 5.267, "c": 26.599}, "sites": [["Ba", "2a", 0, 0, 0], ["Ba", "4j", 0.5, 0, 0.1445], ["Ga", "4i", 0, 0, 0.4543], ["Ga", "4j", 0.5, 0, 0.302], ["Sn", "4i", 0, 0, 0.2474], ["Sn", "4j", 0.5, 0, 0.4033]], "relaxed_in": "r²SCAN", "starting_structure": "a calculated one from the Alexandria database"}, "ground_state": {"method": "r²SCAN", "program": "dft", "energy_above_hull_meV_per_atom": 59, "magnetic_order": "none"}, "notes_on_the_results": {"notes": ["By Löwdin's projections, Sn1's valence shell holds 1.39 s and 2.49 p electrons, of which the p orbital along the axis of Vzz holds 0.97 electrons, and the two across it 0.76 each on average; Sn2's valence shell holds 1.24 s and 2.84 p electrons, of which the p orbital along the axis of Vzz holds 1.13 electrons, and the two across it 0.85 each on average. These counts move charge from anions to cations, so they compare only between sites with like neighbours, and to about 0.03 electron. In our tests such counts followed large changes of a gradient, but not always those of about 10%. In a few test crystals an s electron was worth about +3.6 mm/s of shift, and a p electron −0.4."]}, "run_times": {"this_property": ["r²SCAN single point with electric field gradients, 2 runs (11 atoms): 14 s (288 k-points) and 23 s (640 k-points) on 16 vCPUs (AMD EPYC).", "r²SCAN single point (11 atoms, 288 k-points): 20 s on 16 vCPUs (AMD EPYC).", "Together these used 15 vCPU-minutes."]}}